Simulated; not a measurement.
{"formula": "Ag5AuZn6", "space_group": "Immm", "property": "orbital make-up of the electronic states", "method": {"name": "r²SCAN, with Löwdin's projections of the states", "program": "our DFT code", "known_error": "In our tests on 61 crystals, our DFT code and VASP agreed within 0.05 eV on a centre and 1 point on a share nine times in ten, but another choice of orbitals often changes a share by 10 to 60% of itself, and typically moves a centre by 0.1 eV, or by 0.3 for an early metal's d and 0.7 for a metal's p."}, "notes": ["Our DFT code projects the states on free atoms' orbitals, made orthogonal by Löwdin's method, and our own script averages over energy, so counts and shares are approximate.", "A shell's centre is the mean energy of the middle 80% of its filled states, over all its element's atoms, and its marks are the means around their 10% and 90% points. Its count includes its share of the bonds, so a formally empty shell has one too.", "In our tests against measurement (in arXiv:1505.05245 and arXiv:2007.11150), r²SCAN put the d states of Zn and Cd 1.6 to 3.2 eV too high.", "Energies are from the Fermi level, and states are counted down to −12 eV, or −17 for Zn 3d. A shell may have gaps between its marks, so its centre is a mean and needn't be a level. Weight in a distant band can pull a mark far out, and the centre too.", "Densities of states are of both spins, and are converged to about 5%, except beside narrow peaks and in dips. Those at the Fermi level are averaged over about 0.1 eV, so beside a steep edge they take in its tail.", "These states are calculated without spin–orbit coupling, which would split Au 5d."], "caution": "Some of these results are doubtful; see the notes after them.", "values": {"filled_shells": {"Ag 4d": {"electrons_per_atom": 9.9, "centre_eV": -5.43, "lower_mark_eV": -7.0, "upper_mark_eV": -4.4}, "Au 5d": {"electrons_per_atom": 9.8, "centre_eV": -5.23, "lower_mark_eV": -7.3, "upper_mark_eV": -4.0}, "Zn 3d": {"electrons_per_atom": 10.0, "centre_eV": -7.88, "lower_mark_eV": -8.2, "upper_mark_eV": -6.9}}, "states_at_the_fermi_level_per_eV_per_atom": 0.22, "mean_states_per_eV_per_atom_in_ranges_from_the_fermi_level": {"−1.5 to 0 eV": 0.26, "−0.3 to 0 eV": 0.22, "0 to 0.3 eV": 0.23, "0 to 1.5 eV": 0.2}, "shares_at_the_fermi_level_percent": {"Ag 4d": 6, "Au 5d": 2, "Zn 3d": 1, "the rest": 91}, "states_at_the_fermi_level_per_eV_per_atom_of_its_element": {"Ag 4d": 0.032, "Au 5d": 0.054, "Zn 3d": 0.004}}, "structure": {"cell": {"a": 4.366, "b": 6.515, "c": 13.092}, "sites": [["Ag", "2a", 0, 0, 0], ["Ag", "4i", 0, 0, 0.3275], ["Ag", "4j", 0.5, 0, 0.1648], ["Au", "2d", 0.5, 0, 0.5], ["Zn", "4h", 0, 0.2437, 0.5], ["Zn", "8l", 0, 0.2533, 0.165]], "relaxed_in": "r²SCAN", "starting_structure": "a calculated one from the Alexandria database"}, "ground_state": {"method": "r²SCAN", "program": "our DFT code", "energy_above_hull_meV_per_atom": 14, "magnetic_order": "none"}, "notes_on_the_results": {"notes": ["Within 1.5 eV of the Fermi level the density of states, per eV and atom and averaged over about 0.1 eV, is highest (0.31) at the lower end of that range. Within 1.5 eV of the Fermi level it is lowest (0.17) at +1.30 eV.", "The rest of the states lies in shells that aren't named, such as most elements' outer s, or in no orbital, as between the atoms. At the Fermi level it is so large that the named shells are a poor description. Most metals' empty p shells aren't projected on, so their neighbours' counts and shares take in part of that weight.", "The remaining notes are on the crystal's structure and ground state.", "The crystal's relaxation began in space group C2/m with 12 atoms in the primitive cell, and ended within 0.03 Å of the higher symmetry of space group Immm."]}, "run_times": {"this_property": ["Our DFT code, r²SCAN single point with density of states (12 atoms, 324 k-points, 1,936-point k-mesh for the density of states): 49 s on 16 vCPUs (AMD EPYC)."]}}